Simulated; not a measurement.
{"formula": "LaAuGa2", "space_group": "Cmcm", "property": "plasma frequency and Fermi velocity", "method": {"name": "r²SCAN", "program": "The DFT code and BoltzTraP2 26.3.1", "known_error": "In our tests on 28 metals, its plasma frequencies missed the measured ones by 13% in the median and were mostly too high, most of all in the magnets Fe and FeSn, at 1.7 and 2.6 times the measured."}, "notes": ["BoltzTraP2 interpolated the bands from 1368 irreducible k-points. The sums over the Fermi surface are at 300 K, without spin–orbit coupling. The plasma frequency is Drude's, unscreened. All electrons are taken to have one mean free path λ, which isn't calculated. Correlations that make electrons heavier are left out."], "structure": {"cell": {"a": 4.427, "b": 18.237, "c": 4.372}, "sites": [["La", "4c", 0, 0.1077, 0.25], ["Au", "4c", 0, 0.3278, 0.25], ["Ga", "4c", 0, 0.467, 0.25], ["Ga", "4c", 0, 0.7508, 0.25]], "relaxed_in": "r²SCAN", "starting_structure": "a calculated one from the Alexandria database"}, "values": {"plasma_frequency_eV": 4.58, "rms_fermi_velocity_1e5_m_per_s": 6.12, "resistivity_times_mean_free_path_1e-16_ohm_m2": 14.9, "lowest_plasma_frequency_eV": 3.18, "highest_plasma_frequency_eV": 5.33, "resistivity_times_mean_free_path_along_best_axis_1e-16_ohm_m2": 11.1, "resistivity_times_mean_free_path_along_worst_axis_1e-16_ohm_m2": 30.7}, "ground_state": {"method": "r²SCAN", "program": "dft", "energy_above_hull_meV_per_atom": 9, "magnetic_order": "none"}, "notes_on_the_results": {"notes": ["The plasma frequency is 5.33 eV along c, 4.95 along a and 3.18 along b, with a root mean square of 4.58. On their own k-mesh, these sums have 0.47 states per eV and atom at the Fermi level.", "The resistivity times λ is 11.1 × 10⁻¹⁶ Ω m² along c, 12.6 along a and 30.7 along b, with a harmonic mean of 14.9."]}, "run_times": {"this_property": ["r²SCAN single point with band energies (8 atoms, 270 k-points, bands at 85 k-points): 21 s on 4 vCPUs (AMD EPYC).", "r²SCAN single point with band energies, 6 runs (8 atoms, 270 k-points): from 10 s (bands at 216 k-points) to 30 s (bands at 1,368 k-points) on 16 vCPUs (AMD EPYC), summing to 98 s.", "BoltzTraP2, band interpolation and Boltzmann transport, 4 runs (8 atoms): from 5 s (5 bands, 85 irreducible k-points) to 16 s (6 bands, 1,368 irreducible k-points) on 4 vCPUs (AMD EPYC), summing to 33 s.", "Together these used 30 vCPU-minutes."]}}